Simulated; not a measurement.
{"formula": "InGaWO6", "space_group": "P-31c", "property": "large polarons", "method": {"name": "r²SCAN, by Fröhlich's model and Feynman's solution of it, from the band masses, the Born charges and the vibrations at Γ", "program": "dft", "known_error": "In our tests on six simple semiconductors and halides, the electrons' coupling lay within 20% of the value that follows from measurements in five (listed by Devreese, arXiv:cond-mat/0004497) and was half of it in CuCl (whose measured phonon we took from memory), and holes, edges of d or f bands and compounds of Pb, Bi or Po weren't tested."}, "notes": ["Spin–orbit coupling is left out. Where an edge is made of the levels of In or W, other than s levels, it can change that carrier's mass severalfold, and the other values change with the mass.", "Masses are in electron masses, at the polar phonons' energy from each band edge, and α is the Fröhlich coupling. The model leaves out short-range forces, which can trap a carrier whatever its α.", "Here k is in the reciprocal vectors of the cell that is given.", "The remaining notes are on the crystal's structure and ground state.", "In a wide-gap oxide of Ti, V, Nb, Ta, Mo or W, the gap in r²SCAN is typically 0 to 15% below the measured edge of absorption, by our tests."], "values": {"electron_frohlich_coupling": 3.13, "electron_polaron_binding_meV": 219, "electron_polaron_mass_m_e": 3.3, "hole_frohlich_coupling": null, "hole_polaron_binding_meV": null, "hole_polaron_mass_m_e": null, "mean_longitudinal_polar_phonon_meV": 66}, "structure": {"cell": {"a": 5.064, "c": 9.211}, "sites": [["In", "2b", 0, 0, 0], ["Ga", "2c", "1/3", "2/3", 0.25], ["W", "2d", "2/3", "1/3", 0.25], ["O", "12i", 0.0084, 0.3593, 0.6356]], "relaxed_in": "r²SCAN", "starting_structure": "a calculated one from the Alexandria database"}, "ground_state": {"method": "r²SCAN", "program": "dft", "energy_above_hull_meV_per_atom": 42, "magnetic_order": "none"}, "notes_on_the_results": {"notes": ["ε∞ is 4.92 and ε₀ is 29.0, and 1/ε∞ − 1/ε₀, as a mean over directions, is 0.169. The longitudinal polar modes that screen most lie between 26 and 94 meV. One mean stands for them only roughly.", "Electrons, at a point near k = (0.34, 0.31, 0.34): the conductivity mass is 1.5, and α uses ⟨√m⟩² = 1.6. Summed over the polar modes, α is 3.13, and with a mean phonon of 67 meV the length √(ħ/2mω) is 6.0 Å. The polaron is bound by 219 meV, and its mass is 3.3. With the band's anisotropy, the coupling adds to the polaron's mass, to first order, as α = 3.53 would in a round band. By direction and band, the masses run from about 0.86 to 2.7 or more, so one mass stands for them only roughly. So heavy a carrier, with so short a length, may really be a small polaron, which this model doesn't describe.", "Holes, at a point near k = (0.25, 0, 0): the conductivity mass is 4.7, and α uses ⟨√m⟩² = 5.6. Summed over the polar modes, α is 5.81, and with a mean phonon of 68 meV the length √(ħ/2mω) is 3.2 Å. The polaron is bound by 437 meV, and its mass is 39. With the band's anisotropy, the coupling adds to the polaron's mass, to first order, as α = 6.99 would in a round band. By direction and band, the masses run from about 1.5 to 21 or more, so one mass stands for them only roughly. The polaron's binding and mass are unsure, since so strongly coupled a carrier may well trap itself and hop, which a large polaron's model doesn't describe. Many carriers would lie further from the edge than the band was followed, so the conductivity mass and the polaron's mass are rough. None of these numbers for the holes counts as a value, since in some directions their band turns back short of the energy at which its mass is fitted, so that the fitted masses jump from one direction to the next, and since in r²SCAN another valley at M, or a flat stretch of the band, lies within 0.05 eV of their edge, and the model leaves that out.", "Each band within 0.12 eV of an edge is calculated out to 0.4 Å⁻¹ from it, and interpolated smoothly between the calculated directions. The conductivity mass is from the carriers' mean squared speed in those bands, by Boltzmann's weights. Their kT is set to two fifths of the phonons' energy, so that a parabolic band's current would be carried at that energy.", "For the coupling and the range of masses, a band is taken as a parabola in each direction, which understates α and the polaron's mass where it flattens further out. Where it doesn't reach the phonons' energy, the parabola is fitted where it comes nearest to that, and is rough. In the coupling, a split-off band counts by its Boltzmann factor at 300 K, or is left out if it's over 0.04 eV away and flat in some direction. A polaron's mass is the conductivity mass times the factor that Feynman's whole solution gives for the ellipsoid that best fits its band."]}, "run_times": {"this_property": ["r²SCAN DFPT Γ-point phonons, permittivity and Born charges with their ground state (18 atoms, 48 k-points, further k-points of its own for the field's response): 46 s on 16 vCPUs (Intel Xeon).", "r²SCAN single point with band energies, 2 runs (18 atoms, 48 k-points): 24 s (bands at 393 k-points) and 37 s (bands at 203 k-points) on 16 vCPUs.", "r²SCAN single point with band energies, 4 runs (18 atoms, 48 k-points): from 10 s (bands at 12 k-points) to 15 s (bands at 18 k-points) on 4 vCPUs (Intel Xeon), summing to 50 s.", "Together these used 32 vCPU-minutes."]}}